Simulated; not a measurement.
{"formula": "GaAlN2", "space_group": "I-42d", "property": "infrared spectrum", "method": {"name": "r²SCAN, from the harmonic vibrations at Γ and the Born charges", "program": "dft", "known_error": "In our tests of r²SCAN on 200 measured infrared and Raman lines of 41 crystals, half of the frequencies were within 1.6% and nine in ten within 7%, soft ones worst, but no intensity was compared with a measurement."}, "notes": ["By symmetry, the optical modes are A1 + 3B1, seen in Raman spectra alone; 3B2 + 6E, seen in both Raman and infrared spectra; and 2A2, seen in neither.", "Only a few kinds of bond are examined in naming a mode's motion, so it may also stretch others.", "The lines are at their harmonic, transverse frequencies. Stability away from Γ wasn't calculated. Intensities are areas, averaged over directions and for a mole of the formula as it's written. A relative one has the largest as 100, and is null where symmetry forbids the line. Brackets give the direction of the field that is absorbed. Only the main shares of the kinetic energy are given.", "The remaining notes are on the crystal's structure and ground state.", "The gap in r²SCAN is typically 20 to 30% too narrow, by our tests."], "caution": "Some of these results are doubtful; see the notes after them.", "values": {"infrared_active_lines": 9, "strongest_line_cm-1": 634, "its_intensity_km_per_mol": 1025, "total_intensity_km_per_mol": 3809, "highest_polar_longitudinal_frequency_cm-1": 844, "lines": [{"frequency_cm-1": 222, "symmetry": "E (⊥ c)", "relative_intensity": 0, "raman_active": true, "kinetic_energy": "Ga 89%"}, {"frequency_cm-1": 251, "symmetry": "B1", "relative_intensity": null, "raman_active": true, "kinetic_energy": "Ga 87%"}, {"frequency_cm-1": 283, "symmetry": "B2 (∥ c)", "relative_intensity": 3, "raman_active": true, "kinetic_energy": "Al 47%, Ga 38%"}, {"frequency_cm-1": 348, "symmetry": "E (⊥ c)", "relative_intensity": 6, "raman_active": true, "kinetic_energy": "Al 50%, Ga 32%, N 17%"}, {"frequency_cm-1": 430, "symmetry": "E (⊥ c)", "relative_intensity": 3, "raman_active": true, "kinetic_energy": "Al 71%, Ga 15%"}, {"frequency_cm-1": 510, "symmetry": "B1", "relative_intensity": null, "raman_active": true, "kinetic_energy": "Al 79%"}, {"frequency_cm-1": 589, "symmetry": "E (⊥ c)", "relative_intensity": 99, "raman_active": true, "kinetic_energy": "N 87%", "motion": "stretches Ga–N"}, {"frequency_cm-1": 602, "symmetry": "B2 (∥ c)", "relative_intensity": 97, "raman_active": true, "kinetic_energy": "N 79%, Al 16%", "motion": "stretches Ga–N"}, {"frequency_cm-1": 634, "symmetry": "E (⊥ c)", "relative_intensity": 100, "raman_active": true, "kinetic_energy": "N 75%, Al 23%", "motion": "stretches Al–N and Ga–N"}, {"frequency_cm-1": 646, "symmetry": "A2", "relative_intensity": null, "raman_active": false, "kinetic_energy": "N 100%", "motion": "stretches Ga–N"}, {"frequency_cm-1": 653, "symmetry": "A1", "relative_intensity": null, "raman_active": true, "kinetic_energy": "N 100%", "motion": "stretches Ga–N and Al–N"}, {"frequency_cm-1": 688, "symmetry": "E (⊥ c)", "relative_intensity": 42, "raman_active": true, "kinetic_energy": "N 78%, Al 22%", "motion": "stretches Al–N"}, {"frequency_cm-1": 709, "symmetry": "B1", "relative_intensity": null, "raman_active": true, "kinetic_energy": "N 88%", "motion": "stretches Al–N and Ga–N"}, {"frequency_cm-1": 716, "symmetry": "A2", "relative_intensity": null, "raman_active": false, "kinetic_energy": "N 100%", "motion": "stretches Al–N"}, {"frequency_cm-1": 725, "symmetry": "B2 (∥ c)", "relative_intensity": 23, "raman_active": true, "kinetic_energy": "N 84%, Al 16%", "motion": "stretches Al–N"}]}, "structure": {"cell": {"a": 4.432, "c": 8.871}, "sites": [["Ga", "4a", 0, 0, 0], ["Al", "4b", 0, 0, 0.5], ["N", "8d", 0.2626, 0.25, 0.125]], "relaxed_in": "r²SCAN", "starting_structure": "a calculated one from the Alexandria database"}, "ground_state": {"method": "r²SCAN", "program": "dft", "energy_above_hull_meV_per_atom": 14, "magnetic_order": "none"}, "notes_on_the_results": {"notes": ["The second strongest line, at 589 cm⁻¹, is 99% as strong as the strongest, so a small error could make them change places.", "The Born charges, as means over directions and each element's atoms, are 2.61 for Ga, 2.57 for Al and −2.59 for N.", "The remaining notes are on the crystal's structure and ground state.", "Another structure of this formula, one from the Materials Project in space group P3m1, lies 6 meV per atom below the crystal."]}, "run_times": {"this_property": ["r²SCAN DFPT Γ-point phonons, permittivity and Born charges with their ground state (8 atoms, 5×5×5 k-mesh, further k-points of its own for the field's response): 22 s on 4 vCPUs (AMD EPYC)."]}}